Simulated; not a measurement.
{"formula": "PdAg5Au6", "space_group": "C2/m", "property": "Bader charges", "method": {"name": "r²SCAN, with Bader's analysis of the density", "program": "our DFT code", "known_error": "In our tests on over 100 crystals, our DFT code's and VASP's mean charges of an element differed by 0.01 e in the median, and by about 0.3 e at most, in perchlorates, where our DFT code's match a calculation with all the electrons."}, "notes": ["A Bader charge is not an oxidation state: in a salt it's usually smaller, and in an alloy it also counts how the atoms share the space.", "Our own script averages the atoms' charges, and gives any maximum of the density on a bond between two like atoms of a non-metal or metalloid to those atoms.", "Electrons between the atoms, as in an electride, count as an atom's unless the density has a maximum there.", "The values leave out spin–orbit coupling."], "values": {"mean_charges_e": {"Pd": -0.07, "Ag": 0.19, "Au": -0.14}, "mean_basin_volumes_Å3": {"Pd": 16.5, "Ag": 15.9, "Au": 18.3}}, "structure": {"cell": {"a": 9.612, "b": 8.709, "c": 5.004, "beta": 100.58}, "sites": [["Pd", "2a", 0, 0, 0], ["Ag", "2d", 0, 0.5, 0.5], ["Ag", "4g", 0, 0.3314, 0], ["Ag", "4h", 0, 0.1655, 0.5], ["Au", "4i", 0.249, 0, 0.7548], ["Au", "8j", 0.2481, 0.1657, 0.2506]], "relaxed_in": "r²SCAN", "starting_structure": "a calculated one from the Alexandria database"}, "ground_state": {"method": "r²SCAN", "program": "our DFT code", "energy_above_hull_meV_per_atom": 18, "magnetic_order": "none"}, "run_times": {"this_property": ["Our DFT code, r²SCAN single point with Bader charges (12 atoms, 500 k-points): 14 s on 16 vCPUs (AMD EPYC)."]}}